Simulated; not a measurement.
{"formula": "GdRh", "space_group": "Pm-3m", "property": "relaxed structure and ground state", "method": {"name": "r²SCAN", "program": "dft", "in_general": "The crystal is relaxed with density functional theory in a plane-wave PAW code, using r²SCAN, a meta-GGA functional, with spin. DFT starts from a learned potential's guess (PET-MAD or PET-OMat) where that lies near the starting structure, and from the starting structure too where the guess goes far. A few collinear magnetic orders are tried wherever a moment survives, and the relaxation keeps the starting symmetry unless such an order lowers it. All this is at 0 K, for perfectly ordered crystals, without zero-point energy, spin–orbit coupling, a Hubbard U or long-range dispersion forces."}, "caution": "Some of these results are doubtful; see the notes after them.", "structure": {"cell": {"a": 3.447}, "sites": [["Gd", "1a", 0, 0, 0], ["Rh", "1b", 0.5, 0.5, 0.5]], "relaxed_in": "r²SCAN", "starting_structure": "a measured one from the Crystallography Open Database", "before_relaxation": {"space_group": "Pm-3m", "cell": {"a": 3.435}, "sites": [["Gd", "1a", 0, 0, 0], ["Rh", "1b", 0.5, 0.5, 0.5]]}}, "values": {"volume_Å3_per_atom": 20.48, "density_g_per_cm3": 10.55, "formation_energy_eV_per_atom": -0.776, "cohesive_energy_eV_per_atom": 5.51, "band_gap_eV": 0.0, "magnetic_order": "ferromagnetic", "net_spin_moment_μB_per_formula_unit": 6.95, "largest_atomic_spin_moment_μB": 7.08}, "measured": ["Measured at an unlisted temperature: a = 3.435 Å (Zeitschrift für Metallkunde 64, 197, 1973; COD 1523669). The relaxed volume is 1.1% larger."], "notes_on_the_results": {"notes": ["Relaxed GdRh: space group Pm-3m, 2 atoms in the primitive cell, 20.48 Å³ per atom, 10.55 g/cm³", "Neighbours: Gd has 8 Rh at 2.99 Å and 6 Gd at 3.45 Å. Rh has 8 Gd at 2.99 Å and 6 Rh at 3.45 Å.", "Formation energy: −0.776 eV per atom, from ferromagnetic hcp Gd (space group P6_3/mmc) and fcc Rh (space group Fm-3m).", "Cohesive energy: 5.51 eV per atom, from free atoms. The elements' own are Gd 4.02, Rh 5.44. The calculated values leave out spin–orbit coupling.", "Magnetism: ferromagnetic, with a net moment of 6.95 μB per formula unit (μ₀M = 1.977 T). The moments within atomic spheres, whose radii are about 0.4 of each atom's shortest bond and so grow with it, are Gd 7.08, Rh −0.36 μB. The opposed moments on Rh are too small to count in the order's name, and over 0.5 μB they would make it ferrimagnetic.", "This is the lowest state found from ten collinear starts. On the structure relaxed from parallel spins, rougher runs with fewer k-points give the states these energies in meV per Gd, by the share of pairs that are opposed: parallel, 0; 2/3 of Gd–Gd at 3.45 Å and 2/3 at 4.87 Å (no moment on Rh), +14.4; 1/3 of Gd–Gd at 3.45 Å and 2/3 at 4.87 Å (no moment on Rh), +14.9. With each relaxed and with the full k-points, the best other state lies 12.2 meV per Gd higher. The list leaves out further states, from +16.6 up.", "Band gap (r²SCAN): none, so it is a metal. The density of states at the Fermi level, averaged over about 0.1 eV, is 0.40 per eV per atom. Its spin polarisation is 1%, in favour of the majority spin."], "on_the_method": {"caveats": ["The calculated values leave out spin–orbit coupling."]}}, "run_times": {"this_calculation": ["r²SCAN single point, 12 runs (spin-polarised): from 3 s (2 atoms, 256 k-points) to 83 s (8 atoms, 432 k-points, light settings) on 4 vCPUs (AMD EPYC), summing to 6.1 min.", "r²SCAN single point (8 atoms, 432 k-points, spin-polarised, light settings): 44 s on 16 vCPUs (Intel Xeon).", "r²SCAN relaxation, 2 runs (2 atoms, spin-polarised): 17 s (2,000 k-points, 4 steps) and 22 s (5,324 k-points, 2 steps) on 4 vCPUs (AMD EPYC).", "r²SCAN relaxation (4 atoms, 2,662 k-points, spin-polarised, 6 steps): 56 s on 16 vCPUs (AMD EPYC).", "r²SCAN single point with band energies (2 atoms, 5,324 k-points, bands at 190 k-points, spin-polarised): 20 s on 4 vCPUs (AMD EPYC).", "Together these used 55 vCPU-minutes."]}}